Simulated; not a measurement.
{"formula": "Li3Bi", "space_group": "Fm-3m", "property": "orbital make-up of the electronic states", "method": {"name": "r²SCAN, with Löwdin's projections of the states", "program": "our DFT code", "known_error": "In our tests on 61 crystals, our DFT code and VASP agreed within 0.05 eV on a centre and 1 point on a share nine times in ten, but another choice of orbitals often changes a share by 10 to 60% of itself, and typically moves a centre by 0.1 eV, or by 0.3 for an early metal's d and 0.7 for a metal's p."}, "notes": ["Our DFT code projects the states on free atoms' orbitals, made orthogonal by Löwdin's method, and our own script averages over energy, so counts and shares are approximate.", "A shell's centre is the mean energy of the middle 80% of its filled states, over all its element's atoms, and its marks are the means around their 10% and 90% points. Its count includes its share of the bonds, so a formally empty shell has one too.", "Energies are from the valence-band top, and states are counted down to −17 eV. A shell may have gaps between its marks, so its centre is a mean and needn't be a level. Weight in a distant band can pull a mark far out, and the centre too.", "The shares of the highest filled and the lowest empty state are means over any states that are degenerate with them. Those within 0.3 eV can differ, since a flatter band nearby can outweigh that state.", "These states are calculated without spin–orbit coupling, which would split Bi 6p, and could mix or swap the make-up of the band edges.", "The remaining notes are on the crystal's structure and ground state.", "A real form can lie above another if it is made at high pressure or temperature. DFT can also misrank two forms, as r²SCAN puts rutile above anatase, and hcp Co above bcc.", "Without spin–orbit coupling, the gap in r²SCAN of a compound of Pb, Bi or Po can be far wider than the real one, as it is in PbTe and Bi₂Te₃.", "With spin–orbit coupling a gap in r²SCAN is usually too narrow, so it needn't be nearer the real one than the gap without."], "caution": "Some of these results are doubtful; see the notes after them.", "values": {"filled_shells": {"Bi 6s": {"electrons_per_atom": 1.7, "centre_eV": -10.52, "lower_mark_eV": -10.8, "upper_mark_eV": -9.0}, "Bi 6p": {"electrons_per_atom": 4.8, "centre_eV": -2.02, "lower_mark_eV": -3.4, "upper_mark_eV": -0.7}}, "shares_within_0.3_eV_of_the_valence_band_top_percent": {"Bi 6p": 95, "the rest": 5}, "shares_within_0.3_eV_of_the_conduction_band_bottom_percent": {"Bi 6s": 6, "Bi 6p": 3, "the rest": 92}, "shares_of_the_highest_filled_state_percent": {"Bi 6p": 98, "the rest": 2}, "shares_of_the_lowest_empty_state_percent": {"Bi 6s": 6, "the rest": 94}}, "structure": {"cell": {"a": 6.701}, "sites": [["Li", "4a", 0, 0, 0], ["Li", "8c", 0.25, 0.25, 0.25], ["Bi", "4b", 0.5, 0.5, 0.5]], "relaxed_in": "r²SCAN", "starting_structure": "a calculated one from the Materials Project"}, "ground_state": {"method": "r²SCAN", "program": "our DFT code", "energy_above_hull_meV_per_atom": 7, "magnetic_order": "none"}, "notes_on_the_results": {"notes": ["The rest of the states lies in shells that aren't named, such as most elements' outer s, or in no orbital, as between the atoms. At the conduction-band bottom it is so large that the named shells are a poor description. Most metals' empty p shells aren't projected on, so their neighbours' counts and shares take in part of that weight.", "The remaining notes are on the crystal's structure and ground state.", "The crystal lies 7 meV per atom above another structure of this formula, one from the Materials Project in space group P6_3/mmc."]}, "run_times": {"this_property": ["Our DFT code, r²SCAN single point with density of states (4 atoms, 8×8×8 k-mesh, 14×14×14 k-mesh for the density of states): 6 s on 4 vCPUs (AMD EPYC)."]}}